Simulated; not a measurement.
{"formula": "Ca2MgZnN", "space_group": "P4/mmm", "property": "magnetic ground state among collinear orders", "method": {"name": "r²SCAN", "program": "dft", "known_error": "On metals with no moment on V to Ni or in an f shell in our tests, it told rightly whether a magnet has a net moment or is an antiferromagnet in 4 of 7, gave moments to 7 of 18 that have no magnetic order, and made weak magnets' moments several times too large. Its competing phases and elements may have used any of our builds. Put on one zero, their energies agreed within 0.13 meV per atom in nine of ten, but about one magnetic run in fifty ended in another state."}, "notes": ["The moments are spins alone, and a site's is that within a sphere whose radius is about 0.4 of its atom's shortest bond."], "caution": "Some of these results are doubtful; see the notes after them.", "structure": {"cell": {"a": 4.934, "c": 4.193}, "sites": [["Ca", "2e", 0, 0.5, 0.5], ["Mg", "1a", 0, 0, 0], ["Zn", "1c", 0.5, 0.5, 0], ["N", "1b", 0, 0, 0.5]], "relaxed_in": "r²SCAN", "starting_structure": "a calculated one from the Alexandria database"}, "values": {"magnetic_order": "antiferromagnetic", "kind_of_order_is_decided_in_this_method": true, "net_moment_μB_per_formula_unit": 0.0, "site_moments_μB": {"Zn": [0.16, -0.16]}, "list_of_orders": [{"order": "weak moments", "energy_meV_per_magnetic_atom": -20}, {"order": "no moments", "energy_meV_per_magnetic_atom": 0}]}, "ground_state": {"method": "r²SCAN", "program": "dft", "energy_above_hull_meV_per_atom": 110}, "notes_on_the_results": {"notes": ["By their coarse meshes of k-points, the list's energies can be several meV off.", "Spins are parallel out to 4.19 Å, and opposed in half of the Zn–Zn pairs at 4.93 Å and in half at 6.48 Å. The spins form alternating (100) layers, 4.9 Å apart. Only some starts reach its moments, and DFT often gives such a metal moments that the real one lacks, so this one's may not be real.", "This is the lowest state found from six collinear starts. The list's distances and energies, per Zn, are from rougher runs with fewer k-points, on the structure relaxed from parallel spins. With the two compared states relaxed and with the full k-points, this state lies 16.7 meV per Zn below the state without moments.", "In its magnetic order, a distortion strains the crystal by up to 0.3%, which is averaged out in the structure that is given."]}}